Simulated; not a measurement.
{"formula": "BaAu2S2", "space_group": "I4_1/amd", "property": "quasiparticle band gap", "method": {"name": "G₀W₀ from r²SCAN with the DFT code's correction for the incomplete basis, without phonons or spin–orbit coupling, but for the values that name the coupling", "program": "The DFT code, with the basis correction from", "known_error": "In our one test on a compound of Au, G₀W₀ from r²SCAN with the basis correction and the self-energy's diagonal alone lay 0.20 eV below one measured optical gap (8%), which an exciton can lower. Spin–orbit coupling was included in that test."}, "notes": ["For the gap with spin–orbit coupling, each band edge is moved as the coupling moves it in r²SCAN.", "Excitons absorb light below this gap: by some tens of meV in a covalent semiconductor, by up to several tenths of an eV in an oxide, and by 1 to 4 eV where molecular ions or separate groups, such as NO₂⁻ or VO₄³⁻, hold them.", "Coordinates of k are in the reciprocal axes of the conventional cell."], "caution": "Some of these results are doubtful; see the notes after them.", "values": {"band_gap_eV": 2.98, "gap_type": "direct, or nearly so", "valence_top_at": "zone-boundary point k = (0, 0, 1)", "conduction_bottom_at": "zone-boundary point k = (0, 0, 1)", "least_direct_gap_eV": 2.98, "numerical_error_eV": 0.25, "quasiparticle_weight_at_valence_top": 0.77, "quasiparticle_weight_at_conduction_bottom": 0.81, "gap_between_the_same_states_in_r²SCAN_eV": 1.84, "gap_between_the_same_states_with_bare_exchange_eV": 8.5, "band_gap_with_spin_orbit_eV": 2.89, "gap_type_with_spin_orbit": "indirect, but nearly direct", "valence_top_with_spin_orbit_at": "Γ", "least_direct_gap_with_spin_orbit_eV": 2.9}, "measured": ["Measured: band gap 2.49 eV.", "Measured: optical gap 2.49 eV (at an unstated temperature)."], "structure": {"origin_choice": 2, "cell": {"a": 6.411, "c": 12.801}, "sites": [["Ba", "4a", 0, 0.75, 0.125], ["Au", "8d", 0, 0, 0.5], ["S", "8e", 0, 0.25, 0.1201]], "relaxed_in": "r²SCAN+rVV10", "starting_structure": "a measured one from the Crystallography Open Database"}, "ground_state": {"method": "r²SCAN+rVV10", "program": "dft", "energy_above_hull_meV_per_atom": 0, "band_gap_eV": 1.79, "band_gap_with_spin_orbit_eV": 1.7, "magnetic_order": "none"}, "notes_on_the_results": {"notes": ["G₀W₀ starts from r²SCAN without rVV10, whose gap on this structure is 1.84 eV.", "Other k-points, in another valley or along a flat band, lie so near an edge in energy that whether the gap is direct is too close to tell. Taken at face value, the valence band is 0.02 eV lower at Γ than at the zone-boundary point k = (0, 0, 1).", "On 32 k-points, with the screening and the empty bands cut off at 100 eV, G₀W₀'s gap is an unconverged 2.51 eV between the final edge states. Extrapolating the mesh, from 16 and 32 points, changes that by +0.01 eV. The DFT code's own correction for the incomplete basis, taken from two further runs on that finer mesh, one without it and one with it and with the program's own choice of bands and screening cutoff, changes it by +0.46 eV. The numerical error is about ±0.25 eV, mostly from the basis. The basis's share of that error isn't measured for this crystal, but is taken as 40% of the correction, and at least 0.25 eV.", "The compact d levels of Au converge very slowly with the basis in GW, so where they form a band edge, the gap rests on the DFT code's correction for that basis, and may be off by a few tenths of an eV. Its accuracy isn't established for Au, where the error may be larger.", "As is usual, this G₀W₀ takes only the self-energy's diagonal, and linearises the quasiparticle equation. The weights Z are from the runs without the basis correction.", "The DFT code gives the quasiparticle levels and their correction for the basis, and our own scripts extrapolate them in k-points and interpolate them onto a denser mesh of k-points."]}, "run_times": {"this_property": ["G₀W₀@r²SCAN quasiparticle energies with their ground state (10 atoms, 16 k-points, 657 bands, 100 eV screening cutoff): 25 s on 4 vCPUs (AMD EPYC).", "G₀W₀@r²SCAN quasiparticle energies with their ground state (10 atoms, 32 k-points, 657 bands, 100 eV screening cutoff): 15 s on 16 vCPUs (AMD EPYC).", "r²SCAN+rVV10 single point with band energies, 2 runs (10 atoms, 32 k-points): 7 s (bands at 1 k-point) and 8 s (bands at 5 k-points) on 4 vCPUs (AMD EPYC).", "G₀W₀@r²SCAN quasiparticle energies without the basis correction, with their ground state (10 atoms, 32 k-points, 657 bands, 100 eV screening cutoff): 59 s on 4 vCPUs (Intel Xeon).", "G₀W₀@r²SCAN quasiparticle energies with the basis correction, with their ground state (10 atoms, 32 k-points, 396 bands, 100 eV screening cutoff): 40 s on 4 vCPUs (Intel Xeon).", "r²SCAN single point, 2 runs (10 atoms): 5 s (32 k-points) and 11 s (147 k-points) on 4 vCPUs (Intel Xeon 6975P-C).", "r²SCAN single point with band energies, 2 runs (10 atoms, 32 k-points): 7 s (bands at 6 k-points) and 10 s (bands at 40 k-points) on 4 vCPUs (Intel Xeon 6975P-C).", "r²SCAN+SOC single point with band energies (10 atoms, 32 k-points, with a search for the band edges over many further k-points): 12 s on 16 vCPUs (AMD EPYC).", "r²SCAN single point with band energies (10 atoms, 32 k-points, bands at 1 k-point): 6 s on 4 vCPUs (AMD EPYC).", "Together these used 19 vCPU-minutes."]}}